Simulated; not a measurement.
{"formula": "Rb2Cr4O13", "space_group": "P2_1/c", "property": "refractive index and optical absorption", "method": {"name": "r²SCAN by independent particles, moved to HSE06's gap, without excitons, local fields, phonons or spin–orbit coupling", "program": "dft", "known_error": "In our tests on 54 crystals with direct gaps over 1.2 eV, it missed the refractive index measured below the gap by 3% on average, while Abbe numbers were about a quarter too high, and absorption near the edge was often only half the measured."}, "notes": ["The chromate ion also absorbs light below this gap, by an excitation within the ion, so the gap is no edge of absorption. The onsets and the Abbe number are then too high, and the index too low.", "The onsets share the error of HSE06's gap. We have no test on chromates, and in our tests on 35 oxides of other early transition metals with wide gaps, HSE06 lay 1.0 eV above the measured edge of absorption on average.", "Coordinates of k are in the reciprocal axes of the conventional cell.", "The remaining notes are on the crystal's structure and ground state.", "The gap in r²SCAN is typically 20 to 30% too narrow, by our tests."], "values": {"refractive_index_at_long_wavelengths": 1.95, "electronic_permittivity": 3.79, "refractive_index_at_589_nm": 2.03, "refractive_index_at_589_nm_by_polarisation": {"along b": 2.01, "at 17° from a": 2.01, "at 19° from c": 2.07}, "birefringence_at_long_wavelengths": 0.061, "birefringence_at_589_nm": 0.061, "abbe_number": 15, "onset_of_direct_absorption_at_1_per_μm_eV": 3.74, "onset_above_band_gap_eV": 0.45, "onset_of_direct_absorption_at_10_per_μm_eV": 3.86, "direct_absorption_at_589_nm_per_μm": 0, "efficiency_of_an_ideal_solar_cell_0.5_μm_thick_by_direct_absorption_percent": 1.1}, "structure": {"cell": {"a": 17.518, "b": 7.745, "c": 9.498, "beta": 92.25}, "sites": [["Rb", "4e", 0.0631, 0.1636, 0.3145], ["Rb", "4e", 0.4314, 0.6463, 0.1907], ["Cr", "4e", 0.0918, 0.6879, 0.4492], ["Cr", "4e", 0.2443, 0.1722, 0.0879], ["Cr", "4e", 0.2525, 0.6398, 0.8224], ["Cr", "4e", 0.4154, 0.1893, 0.0329], ["O", "4e", 0.0201, 0.6837, 0.9296], ["O", "4e", 0.0829, 0.5362, 0.336], ["O", "4e", 0.0955, 0.6119, 0.6061], ["O", "4e", 0.1754, 0.682, 0.9201], ["O", "4e", 0.1725, 0.2055, 0.5689], ["O", "4e", 0.2408, 0.0696, 0.252], ["O", "4e", 0.2436, 0.0338, 0.9674], ["O", "4e", 0.2602, 0.7267, 0.1999], ["O", "4e", 0.3284, 0.6441, 0.9171], ["O", "4e", 0.3262, 0.2085, 0.5802], ["O", "4e", 0.4122, 0.156, 0.867], ["O", "4e", 0.4247, 0.0124, 0.1187], ["O", "4e", 0.4843, 0.1813, 0.574]], "relaxed_in": "r²SCAN", "starting_structure": "a measured one from the Crystallography Open Database"}, "ground_state": {"method": "r²SCAN", "program": "dft", "energy_above_hull_meV_per_atom": 20, "magnetic_order": "none"}, "notes_on_the_results": {"notes": ["Every transition is moved up by 1.17 eV, which makes the least direct gap 3.30 eV, as in HSE06. That is also its band gap, to within 0.02 eV.", "The transition across r²SCAN's least direct gap, at a point near k = (0.5, 0.33, 0), is forbidden or nearly so: its Kane energy 2|p|²/m is under 0.01 eV. The first transition at that point whose mean Kane energy is 1 eV or more lies 1.40 eV higher.", "Direct absorption that is under 1 per μm, but can still matter in a thick piece, begins at the least direct gap of 3.30 eV.", "Some polarisation reaches 1 per μm at 3.40 eV, and at 3.80 eV all of them do, a spread of 0.40 eV. The first polarisation lies at 29° from c and the last at 36° from c, 65° apart. In between, the strongest absorption falls back to 0.70 per μm, at 3.61 eV.", "Up to 10 eV, the mean ε₂, smoothed by 0.1 eV, has peaks of 5.0 at 5.3 eV, 4.5 at 6.9 eV and 4.2 at 8.3 eV."]}, "run_times": {"this_property": ["HSE06 single point with band energies (76 atoms, 4 k-points, bands at 8 k-points): 2.3 min on 32 vCPUs (Intel Xeon).", "r²SCAN single point with independent-particle optics (76 atoms, 18 k-points, 641 bands, k·p interpolation between the k-points): 86 s on 16 vCPUs (AMD EPYC).", "r²SCAN single point with independent-particle optics (76 atoms, 18 k-points, 1 k-point for the optics, 193 empty bands): 2.6 min on 16 vCPUs (Intel Xeon).", "Together these used 2.3 vCPU-hours."]}}